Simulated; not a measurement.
{"formula": "PrLuSe3", "space_group": "Cmcm", "property": "the f ion's valence, multiplet and levels, and the gap that they leave", "method": {"name": "the Hubbard-I limit, starting from the crystal as relaxed in r²SCAN+rVV10", "program": "Elk 10.2.4; Quantum ESPRESSO 7.5 for the free ion's tabulated level and orbital", "run_in": "PBEsol", "as_run": ["Hubbard-I limit, from all-electron PBEsol without spin in Elk, with Pr's 4f electrons held in its core. The model omits their mixing with the bands, and their crystal field. The count is changed on every Pr at once, so a dilute one's levels may differ."], "by_quantity": ["effective moment of the f ion: the free ion's multiplets, at 300 K", "position of the lowest empty 4f level, valence of the f ion: Hubbard-I limit"], "in_general": "All-electron PBEsol holds the f electrons in the core. Half an electron more or fewer gives the energy to gain or lose one. The free ion's multiplets are added, scaled to the lanthanides' measured spectra and ionisation energies (NIST). Mixing, crystal field and relaxation are left out. The loss energy is within 0.4 eV of EuO's and Ce₂O₃'s measured gaps, the gain energy 1 eV under Eu₂O₃'s (arXiv:1203.6771, cond-mat/0503667). Elk gives the crystal's levels, Quantum ESPRESSO the free ion's level and orbital, and TRIQS its multiplets. Our own scripts integrate the orbital's repulsion, add these up and choose the valence.", "caveats": ["PBEsol puts the filled bands too high.", "The f level, and any gap that it sets, moves by about 0.3 eV with the size of the sphere in which the f electrons are held.", "Our PAW files hold the 4f electrons of Pr in the core, as those of a trivalent ion, so its 4f moments and levels are left out unless a method treats that shell by name."]}, "notes": ["Hubbard-I limit, from all-electron PBEsol without spin in Elk, with Pr's 4f electrons held in its core. The model omits their mixing with the bands, and their crystal field. The count is changed on every Pr at once, so a dilute one's levels may differ."], "values": {"f_ion's_valence_in_the_Hubbard-I_limit": 3, "energy_to_lift_an_f_electron_into_the_empty_bands_in_the_Hubbard-I_limit_in_eV": 4.9, "energy_to_bring_an_electron_from_the_filled_bands_into_the_f_shell_in_the_Hubbard-I_limit_in_eV": 3.2, "gap_in_the_Hubbard-I_limit_where_it_is_zero_or_a_4f_level_sets_it_in_eV": null, "PBEsol_gap_of_the_bands_other_than_f_at_the_valence_in_the_Hubbard-I_limit_in_eV": 0.3, "free_f_ion's_effective_moment_at_300_K_in_μB": 3.6}, "structure": {"cell": {"a": 4.02, "b": 13.026, "c": 9.926}, "sites": [["Pr", "4c", 0, 0.2522, 0.25], ["Lu", "4a", 0, 0, 0], ["Se", "4c", 0, 0.9163, 0.25], ["Se", "8f", 0, 0.3573, 0.5613]], "relaxed_in": "r²SCAN+rVV10", "starting_structure": "a measured one from the Crystallography Open Database"}, "notes_on_the_results": {"notes": ["Pr is trivalent here, with two 4f electrons. For each Pr, it would cost 4.9 eV to lift one into the empty bands and 3.2 eV to bring one in from the filled bands.", "With trivalent Pr, the other bands have a gap of 0.3 eV, which PBEsol usually makes 1 to 2 eV too small. PBEsol puts the filled bands too high. With Eu³⁺ filling the cells of 15 hosts, the cost of gaining an electron came out 0.2 to 2 eV under the peak of its charge-transfer absorption in them (Dorenbos, J. Mater. Chem. C 11, 8129, 2023), and least so beside Ti, V or S. The 4f levels lie outside that gap, though they may lie just inside the true one.", "Before rounding, the two costs add up to 8.1 eV. Of that, 0.3 eV is the bands' gap, and −0.2 eV comes from Hund's rules and spin–orbit coupling. The other 8.0 eV is mostly the screened repulsion U between evenly spread 4f electrons, and partly the Fermi level's shift as the other bands fill or empty.", "The free ion's ground multiplet is ³H4, with g = 0.81 and a saturated moment of 3.2 μB, and the next lies 267 meV higher. Its effective moment at 300 K is 3.6 μB.", "Leaving the ion in an excited multiplet gives further strong peaks, which cost up to 3.1 eV more in inverse photoemission."]}, "run_times": {"this_calculation": ["Elk, PBEsol all-electron ground state with f electrons in the core, 3 runs (10 atoms): 2.0 to 2.1 min each on 16 vCPUs (AMD EPYC), summing to 6.3 min."]}}